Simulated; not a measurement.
{"pair": "B–Au", "atomic_numbers": [5, 79], "series": ["Short-range repulsion between B and another atom", "Short-range repulsion between Au and another atom"], "about": "The energy of two neutral atoms as they're pushed together, over that of the separate atoms in the same method. It sets how an ion scatters and slows in plasma etching, sputtering and implantation. Each value is that of the lowest electronic state found with the nuclei at rest. A real collision can be too fast to stay in that state, and can eject electrons, and in a solid the neighbours change the last few eV.", "method": "All-electron calculations in PySCF, spin-unrestricted, with scalar relativity (spin-free X2C), Gaussian nuclei, density fitting and no spin–orbit coupling. The basis is Dyall's uncontracted all-electron triple-zeta one, to which we added even-tempered diffuse functions, and d and f functions in its gaps. It has no counterpoise correction. Of the functionals, r²SCAN is the main one, and only ωB97M-V has a term for dispersion.", "search": "At each distance r²SCAN searched the spins and the numbers of filled σ, π, δ and φ orbitals, in the like double-zeta basis, with real orbitals and the symmetry C2v. It moved one electron at a time, tried the neighbouring distances' configurations and orbitals, and tried opposite spins on the two atoms. The other methods ranked up to twelve of its configurations within 2 eV of its lowest, in that basis. Its own lowest few and each of theirs were then run in the triple-zeta basis, where each method gives its lowest. They all start from r²SCAN's orbitals, so they can miss a state that it puts higher or lacks, as where Hartree–Fock would part the two spins further, or slide into another of the same symmetry. No solution's stability was tested, so one may be a saddle point, and too high. For each free atom, up to eight within 2 eV were run in every method. A d-block atom was also run from every high-spin filling of its s and d orbitals, and of their hybrids. Under about 100 eV, Hartree–Fock then made a like search of its own for the pair, and gives the lower of its two results. MP2 and CCSD(T) weren't run on that search's states.", "correlated_methods": "CCSD(T) is unrestricted MP2 in the triple-zeta basis, plus the difference between CCSD(T) and MP2 in the double-zeta one, without its highest empty orbitals. For the pair it's the lowest over the configurations that are lowest in r²SCAN, ωB97M-V or MP2. A run with an amplitude over 0.6 has broken down, and isn't counted, for the pair or for an atom. CCSD(T) also needs the same Hartree–Fock determinant in both bases. So under 100 eV it isn't given where a jump in the difference between their MP2 correlation energies suggests otherwise, as at about 0.2% of points. MP2 and CCSD(T) correlate the outer 36 of the 84 electrons, and are given only at distances where a gap still lies between those and the rest. In MP2 tests of four heavy pairs that freeze shallow shells, that raised the repulsion by up to 4% at 20 to 110 eV, and by up to 16% at a few eV.", "formulas": "ZBL, Kr–C and Molière aren't calculations of this pair. They're the general screened Coulomb formulas that simulators of sputtering and implantation use, with the last two on Firsov's screening length, as in SDTrimSP's manual (Mutzke et al., report IPP 2019-02).", "numerical_checks": "A sample of 89 pairs was searched again, about twice as widely. Atoms with open d shells are the hardest to search, and there is one such atom in 39 of those pairs, and two in 14. Of the sample's 1845 distances, the second search was over 0.05 eV lower at 5 (at worst by 0.08 eV, for Mg–La at 2.2 Å, or 4% of its energy of 2.11 eV), and the first at 4 (at worst by 0.12 eV, for Br–Zr at 2 Å, or 7.1% of its energy of -1.67 eV). At 24 test geometries of 12 pairs, a much finer grid, exact integrals on the same density, and dropping fewer nearly dependent functions each moved r²SCAN's repulsion by at most 0.004 eV, and at most 0.7%.", "lab_check": "This sort of pair hasn't been checked against measurements, which we have only for pairs of noble gases. Pairs of noble gases missed our check against 26 curves of 14 pairs, which were fitted to the scattering of fast beams between 1954 and 1974, and mostly come from one review (Leonas, Sov. Phys. Usp. 15, 266 (1973)). At the middles of those curves, from 0.4 to 78 eV, r²SCAN's closest approach is off by a mean 5.4% (the mark was 5%, the signed mean is +3.7% and the worst 13%), CCSD(T)'s by 5.4% and the ZBL formula's by 9.7%. In its changes between pairs, of a mean 0.61 Å, r²SCAN is off by 21% (the mark was a third), with the right sign in 219 of the 222 over 0.1 Å.", "free_atoms_in_r²SCAN": {"B": {"spin": 1, "highest_filled_level_eV": -4.58}, "Au": {"spin": 1, "highest_filled_level_eV": -6.33}}, "energies_eV": [{"distance_Å": 0.2, "r²SCAN": 6268.2, "LDA": 6264.4, "PBE0": 6267.5, "ωB97M-V": 6268.1, "Hartree–Fock": 6265.5, "MP2": 6267.4, "CCSD(T)": 6267.5, "ZBL": 7158.3, "Kr–C": 6644.4, "Molière": 6476.0}, {"distance_Å": 0.25, "r²SCAN": 3860.5, "LDA": 3856.2, "PBE0": 3860.3, "ωB97M-V": 3861.3, "Hartree–Fock": 3860.2, "MP2": 3861.8, "CCSD(T)": 3861.9, "ZBL": 4425.8, "Kr–C": 4103.4, "Molière": 4100.8}, {"distance_Å": 0.3, "r²SCAN": 2537.0, "LDA": 2532.5, "PBE0": 2537.2, "ωB97M-V": 2538.3, "Hartree–Fock": 2539.1, "MP2": 2538.6, "CCSD(T)": 2539.1, "ZBL": 2895.4, "Kr–C": 2682.5, "Molière": 2774.3}, {"distance_Å": 0.35, "r²SCAN": 1722.3, "LDA": 1718.3, "PBE0": 1722.7, "ωB97M-V": 1723.4, "Hartree–Fock": 1724.6, "MP2": 1722.9, "CCSD(T)": 1723.6, "ZBL": 1975.2, "Kr–C": 1826.0, "Molière": 1964.3}, {"distance_Å": 0.4, "r²SCAN": 1200.4, "LDA": 1196.9, "PBE0": 1200.8, "ωB97M-V": 1201.3, "Hartree–Fock": 1202.1, "MP2": 1200.3, "CCSD(T)": 1201.0, "ZBL": 1392.4, "Kr–C": 1282.0, "Molière": 1436.2}, {"distance_Å": 0.45, "r²SCAN": 860.1, "LDA": 856.9, "PBE0": 860.5, "ωB97M-V": 860.9, "Hartree–Fock": 861.6, "MP2": 860.0, "CCSD(T)": 860.6, "ZBL": 1007.8, "Kr–C": 922.6, "Molière": 1074.7}, {"distance_Å": 0.5, "r²SCAN": 632.2, "LDA": 629.1, "PBE0": 632.5, "ωB97M-V": 633.0, "Hartree–Fock": 633.7, "MP2": 632.2, "CCSD(T)": 632.7, "ZBL": 745.4, "Kr–C": 677.7, "Molière": 818.1}, {"distance_Å": 0.6, "r²SCAN": 361.1, "LDA": 358.0, "PBE0": 361.3, "ωB97M-V": 361.7, "Hartree–Fock": 362.8, "MP2": 361.6, "CCSD(T)": 361.9, "ZBL": 429.3, "Kr–C": 384.2, "Molière": 491.5}, {"distance_Å": 0.7, "r²SCAN": 211.4, "LDA": 208.6, "PBE0": 211.5, "ωB97M-V": 211.8, "Hartree–Fock": 214.1, "MP2": 211.5, "CCSD(T)": 212.1, "ZBL": 260.4, "Kr–C": 229.4, "Molière": 305.3}, {"distance_Å": 0.8, "r²SCAN": 122.8, "LDA": 120.5, "PBE0": 122.9, "ωB97M-V": 123.1, "Hartree–Fock": 125.0, "MP2": 122.7, "CCSD(T)": 123.3, "ZBL": 164.2, "Kr–C": 142.4, "Molière": 193.9}, {"distance_Å": 0.9, "r²SCAN": 71.72, "LDA": 69.82, "PBE0": 71.89, "ωB97M-V": 72.01, "Hartree–Fock": 73.76, "MP2": 71.57, "CCSD(T)": 72.11, "ZBL": 106.6, "Kr–C": 91.06, "Molière": 125.2}, {"distance_Å": 1.0, "r²SCAN": 41.81, "LDA": 40.16, "PBE0": 42.05, "ωB97M-V": 42.14, "Hartree–Fock": 43.99, "MP2": 41.61, "CCSD(T)": 42.19, "ZBL": 70.95, "Kr–C": 59.54, "Molière": 81.89}, {"distance_Å": 1.1, "r²SCAN": 23.87, "LDA": 22.39, "PBE0": 24.17, "ωB97M-V": 24.27, "Hartree–Fock": 26.32, "MP2": 23.61, "CCSD(T)": 24.26, "ZBL": 48.18, "Kr–C": 39.61, "Molière": 54.1}, {"distance_Å": 1.2, "r²SCAN": 12.84, "LDA": 11.47, "PBE0": 13.2, "ωB97M-V": 13.33, "Hartree–Fock": 15.57, "MP2": 12.5, "CCSD(T)": 13.23, "ZBL": 33.3, "Kr–C": 26.71, "Molière": 36.05}, {"distance_Å": 1.3, "r²SCAN": 5.944, "LDA": 4.671, "PBE0": 6.36, "ωB97M-V": 6.516, "Hartree–Fock": 8.92, "MP2": 5.514, "CCSD(T)": 6.335, "ZBL": 23.39, "Kr–C": 18.2, "Molière": 24.18}, {"distance_Å": 1.4, "r²SCAN": 1.631, "LDA": 0.44, "PBE0": 2.085, "ωB97M-V": 2.271, "Hartree–Fock": 4.765, "MP2": 1.132, "CCSD(T)": 1.998, "ZBL": 16.67, "Kr–C": 12.51, "Molière": 16.32}, {"distance_Å": 1.5, "r²SCAN": -1.026, "LDA": -2.142, "PBE0": -0.548, "ωB97M-V": -0.339, "Hartree–Fock": 2.175, "MP2": -1.549, "CCSD(T)": -0.694, "ZBL": 12.04, "Kr–C": 8.651, "Molière": 11.07}, {"distance_Å": 1.6, "r²SCAN": -2.603, "LDA": -3.651, "PBE0": -2.115, "ωB97M-V": -1.891, "Hartree–Fock": 0.581, "MP2": -3.094, "CCSD(T)": -2.309, "ZBL": 8.802, "Kr–C": 6.019, "Molière": 7.544}], "closest_approach": {"about": "The turning point of a head-on collision with that energy in the centre-of-mass frame, by interpolating each method's energies.", "values": [{"energy_eV": 1, "distance_Å": {"r²SCAN": 1.42, "LDA": 1.384, "PBE0": 1.435, "ωB97M-V": 1.443, "Hartree–Fock": 1.564, "MP2": 1.404, "CCSD(T)": 1.432, "ZBL": 2.404, "Kr–C": 2.112, "Molière": 2.142}, "formulas'_errors_in_%_of_r²SCAN's_distance": {"ZBL": 69.3, "Kr–C": 48.7, "Molière": 50.9}, "of_the_methods_but_Hartree–Fock": {"spread_in_%_of_r²SCAN's_distance": 4.2, "against_ZBL": "all stop the atoms closer together"}}, {"energy_eV": 3, "distance_Å": {"r²SCAN": 1.363, "LDA": 1.334, "PBE0": 1.374, "ωB97M-V": 1.379, "Hartree–Fock": 1.464, "MP2": 1.351, "CCSD(T)": 1.372, "ZBL": 1.974, "Kr–C": 1.796, "Molière": 1.844}, "formulas'_errors_in_%_of_r²SCAN's_distance": {"ZBL": 44.8, "Kr–C": 31.8, "Molière": 35.3}, "of_the_methods_but_Hartree–Fock": {"spread_in_%_of_r²SCAN's_distance": 3.3, "against_ZBL": "all stop the atoms closer together"}}, {"energy_eV": 10, "distance_Å": {"r²SCAN": 1.236, "LDA": 1.218, "PBE0": 1.241, "ωB97M-V": 1.243, "Hartree–Fock": 1.28, "MP2": 1.231, "CCSD(T)": 1.241, "ZBL": 1.559, "Kr–C": 1.46, "Molière": 1.526}, "formulas'_errors_in_%_of_r²SCAN's_distance": {"ZBL": 26.1, "Kr–C": 18.2, "Molière": 23.5}, "of_the_methods_but_Hartree–Fock": {"spread_in_%_of_r²SCAN's_distance": 2.0, "against_ZBL": "all stop the atoms closer together"}}, {"energy_eV": 30, "distance_Å": {"r²SCAN": 1.06, "LDA": 1.051, "PBE0": 1.062, "ωB97M-V": 1.062, "Hartree–Fock": 1.075, "MP2": 1.059, "CCSD(T)": 1.062, "ZBL": 1.229, "Kr–C": 1.17, "Molière": 1.246}, "formulas'_errors_in_%_of_r²SCAN's_distance": {"ZBL": 16.0, "Kr–C": 10.4, "Molière": 17.5}, "of_the_methods_but_Hartree–Fock": {"spread_in_%_of_r²SCAN's_distance": 1.1, "against_ZBL": "all stop the atoms closer together"}}, {"energy_eV": 100, "distance_Å": {"r²SCAN": 0.838, "LDA": 0.834, "PBE0": 0.838, "ωB97M-V": 0.839, "Hartree–Fock": 0.842, "MP2": 0.838, "CCSD(T)": 0.839, "ZBL": 0.915, "Kr–C": 0.879, "Molière": 0.953}, "formulas'_errors_in_%_of_r²SCAN's_distance": {"ZBL": 9.2, "Kr–C": 4.8, "Molière": 13.7}, "of_the_methods_but_Hartree–Fock": {"spread_in_%_of_r²SCAN's_distance": 0.6, "against_ZBL": "all stop the atoms closer together"}}, {"energy_eV": 300, "distance_Å": {"r²SCAN": 0.634, "LDA": 0.633, "PBE0": 0.634, "ωB97M-V": 0.635, "Hartree–Fock": 0.636, "MP2": 0.635, "CCSD(T)": 0.635, "ZBL": 0.671, "Kr–C": 0.647, "Molière": 0.704}, "formulas'_errors_in_%_of_r²SCAN's_distance": {"ZBL": 5.7, "Kr–C": 2.0, "Molière": 10.9}, "of_the_methods_but_Hartree–Fock": {"spread_in_%_of_r²SCAN's_distance": 0.4, "against_ZBL": "all stop the atoms closer together"}}, {"energy_eV": 1000, "distance_Å": {"r²SCAN": 0.4269, "LDA": 0.4264, "PBE0": 0.427, "ωB97M-V": 0.427, "Hartree–Fock": 0.4271, "MP2": 0.4269, "CCSD(T)": 0.427, "ZBL": 0.4512, "Kr–C": 0.4374, "Molière": 0.4629}, "formulas'_errors_in_%_of_r²SCAN's_distance": {"ZBL": 5.7, "Kr–C": 2.5, "Molière": 8.4}, "of_the_methods_but_Hartree–Fock": {"spread_in_%_of_r²SCAN's_distance": 0.1, "against_ZBL": "all stop the atoms closer together"}}, {"energy_eV": 3000, "distance_Å": {"r²SCAN": 0.2794, "LDA": 0.2792, "PBE0": 0.2794, "ωB97M-V": 0.2794, "Hartree–Fock": 0.2795, "MP2": 0.2795, "CCSD(T)": 0.2795, "ZBL": 0.2956, "Kr–C": 0.2863, "Molière": 0.2894}, "formulas'_errors_in_%_of_r²SCAN's_distance": {"ZBL": 5.8, "Kr–C": 2.5, "Molière": 3.6}, "of_the_methods_but_Hartree–Fock": {"spread_in_%_of_r²SCAN's_distance": 0.1, "against_ZBL": "all stop the atoms closer together"}}]}, "momentum_transfer_cross_section": {"about": "The classical scattering integral of 1 − cos θ over the impact area, at that energy in the centre-of-mass frame, by our own quadrature. A calculated curve counts only where it's positive, so the pair's attraction is left out. The nuclear stopping is the energy that the moving atom loses to one at rest, integrated over the impact area, and so is that area times half its loss in a head-on collision. It's for the elements' mean masses, and leaves out electronic stopping.", "values": [{"energy_eV": 100, "area_Å²": {"r²SCAN": 2.6, "LDA": 2.57, "PBE0": 2.6, "ωB97M-V": 2.6, "MP2": 2.6, "CCSD(T)": 2.6, "ZBL": 3.17, "Kr–C": 2.91, "Molière": 3.39}, "formulas'_errors_in_%_of_r²SCAN's_area": {"ZBL": 22.0, "Kr–C": 12.2, "Molière": 30.4}, "nuclear_stopping": {"B on Au": {"energy_in_the_laboratory_eV": 105, "eV_Å²": {"r²SCAN": 27.0, "ZBL": 33.0}}, "Au on B": {"energy_in_the_laboratory_eV": 1922, "eV_Å²": {"r²SCAN": 492.0, "ZBL": 601.0}}}}, {"energy_eV": 300, "area_Å²": {"r²SCAN": 1.56, "LDA": 1.55, "PBE0": 1.56, "ωB97M-V": 1.56, "MP2": 1.56, "CCSD(T)": 1.56, "ZBL": 1.77, "Kr–C": 1.64, "Molière": 1.94}, "formulas'_errors_in_%_of_r²SCAN's_area": {"ZBL": 13.0, "Kr–C": 4.8, "Molière": 24.4}, "nuclear_stopping": {"B on Au": {"energy_in_the_laboratory_eV": 316, "eV_Å²": {"r²SCAN": 48.8, "ZBL": 55.1}}, "Au on B": {"energy_in_the_laboratory_eV": 5766, "eV_Å²": {"r²SCAN": 889.0, "ZBL": 1000.0}}}}, {"energy_eV": 1000, "area_Å²": {"r²SCAN": 0.757, "LDA": 0.754, "PBE0": 0.757, "ωB97M-V": 0.757, "MP2": 0.757, "CCSD(T)": 0.757, "ZBL": 0.839, "Kr–C": 0.786, "Molière": 0.909}, "formulas'_errors_in_%_of_r²SCAN's_area": {"ZBL": 10.9, "Kr–C": 3.9, "Molière": 20.2}, "nuclear_stopping": {"B on Au": {"energy_in_the_laboratory_eV": 1055, "eV_Å²": {"r²SCAN": 78.7, "ZBL": 87.3}}, "Au on B": {"energy_in_the_laboratory_eV": 19221, "eV_Å²": {"r²SCAN": 1430.0, "ZBL": 1590.0}}}}, {"energy_eV": 3000, "area_Å²": {"r²SCAN": 0.344, "LDA": 0.343, "PBE0": 0.344, "ωB97M-V": 0.344, "MP2": 0.344, "CCSD(T)": 0.344, "ZBL": 0.382, "Kr–C": 0.359, "Molière": 0.385}, "formulas'_errors_in_%_of_r²SCAN's_area": {"ZBL": 11.0, "Kr–C": 4.4, "Molière": 12.0}, "nuclear_stopping": {"B on Au": {"energy_in_the_laboratory_eV": 3165, "eV_Å²": {"r²SCAN": 107.0, "ZBL": 119.0}}, "Au on B": {"energy_in_the_laboratory_eV": 57662, "eV_Å²": {"r²SCAN": 1960.0, "ZBL": 2170.0}}}}]}, "electronic_states": {"about": "In r²SCAN. The screening is the energy as a share of the bare nuclei's repulsion. The spin is the excess of electrons with one spin over those with the other, or 2S. Where S² is well over S(S + 1), the determinant mixes several spin states, and its spin needn't be the true ground state's. Other methods' spins are given where their lowest configuration's differs. A dipole is positive if the second atom's end is. The next configuration's energy is over the lowest's, and is given only where one that was run lies within 1 eV. It has to differ in its numbers of σ, π, δ or φ electrons, or of doubly filled orbitals.", "values": [{"distance_Å": 0.2, "screening": 0.22, "electrons": "30 σ, 34 π, 16 δ, 4 φ", "spin": 2, "S²": 2.01, "highest_filled_level_eV": -5.93, "dipole_D": -0.59, "starts_tried": 9}, {"distance_Å": 0.25, "screening": 0.17, "electrons": "30 σ, 34 π, 16 δ, 4 φ", "spin": 2, "S²": 2.01, "highest_filled_level_eV": -5.86, "dipole_D": -0.92, "starts_tried": 10}, {"distance_Å": 0.3, "screening": 0.134, "electrons": "30 σ, 34 π, 16 δ, 4 φ", "spin": 2, "S²": 2.01, "highest_filled_level_eV": -5.57, "dipole_D": -1.29, "starts_tried": 10}, {"distance_Å": 0.35, "screening": 0.106, "electrons": "30 σ, 34 π, 16 δ, 4 φ", "spin": 2, "S²": 2.02, "highest_filled_level_eV": -5.22, "dipole_D": -1.31, "starts_tried": 10}, {"distance_Å": 0.4, "screening": 0.0844, "electrons": "30 σ, 34 π, 16 δ, 4 φ", "spin": 2, "S²": 2.02, "highest_filled_level_eV": -5.02, "dipole_D": -1.12, "starts_tried": 9}, {"distance_Å": 0.45, "screening": 0.068, "electrons": "30 σ, 34 π, 16 δ, 4 φ", "spin": 2, "S²": 2.02, "highest_filled_level_eV": -4.93, "dipole_D": -0.99, "starts_tried": 10}, {"distance_Å": 0.5, "screening": 0.0556, "electrons": "30 σ, 34 π, 16 δ, 4 φ", "spin": 2, "S²": 2.02, "highest_filled_level_eV": -4.89, "dipole_D": -0.92, "starts_tried": 11}, {"distance_Å": 0.6, "screening": 0.0381, "electrons": "30 σ, 34 π, 16 δ, 4 φ", "spin": 2, "S²": 2.04, "highest_filled_level_eV": -4.88, "dipole_D": -0.98, "next_configuration_eV": 0.98, "starts_tried": 13}, {"distance_Å": 0.7, "screening": 0.026, "electrons": "32 σ, 32 π, 16 δ, 4 φ", "spin": 0, "S²": 0.0, "highest_filled_level_eV": -3.73, "dipole_D": -3.35, "next_configuration_eV": 0.63, "starts_tried": 9}, {"distance_Å": 0.8, "screening": 0.0173, "electrons": "32 σ, 32 π, 16 δ, 4 φ", "spin": 0, "S²": 0.0, "highest_filled_level_eV": -4.69, "dipole_D": -2.03, "starts_tried": 8}, {"distance_Å": 0.9, "screening": 0.0113, "electrons": "32 σ, 32 π, 16 δ, 4 φ", "spin": 0, "S²": 0.0, "highest_filled_level_eV": -4.73, "dipole_D": -1.2, "starts_tried": 7}, {"distance_Å": 1.0, "screening": 0.00735, "electrons": "32 σ, 32 π, 16 δ, 4 φ", "spin": 0, "S²": 0.0, "highest_filled_level_eV": -4.84, "dipole_D": -0.55, "starts_tried": 7}, {"distance_Å": 1.1, "screening": 0.00462, "electrons": "32 σ, 32 π, 16 δ, 4 φ", "spin": 0, "S²": 0.0, "highest_filled_level_eV": -4.97, "dipole_D": -0.02, "starts_tried": 7}, {"distance_Å": 1.2, "screening": 0.00271, "electrons": "32 σ, 32 π, 16 δ, 4 φ", "spin": 0, "S²": 0.0, "highest_filled_level_eV": -5.1, "dipole_D": 0.4, "starts_tried": 7}, {"distance_Å": 1.3, "screening": 0.00136, "electrons": "32 σ, 32 π, 16 δ, 4 φ", "spin": 0, "S²": 0.0, "highest_filled_level_eV": -5.23, "dipole_D": 0.71, "starts_tried": 7}, {"distance_Å": 1.4, "screening": 0.000402, "electrons": "32 σ, 32 π, 16 δ, 4 φ", "spin": 0, "S²": 0.0, "highest_filled_level_eV": -5.36, "dipole_D": 0.93, "starts_tried": 7}, {"distance_Å": 1.5, "screening": -0.000271, "electrons": "32 σ, 32 π, 16 δ, 4 φ", "spin": 0, "S²": 0.0, "highest_filled_level_eV": -5.48, "dipole_D": 1.07, "starts_tried": 7}, {"distance_Å": 1.6, "screening": -0.000732, "electrons": "32 σ, 32 π, 16 δ, 4 φ", "spin": 0, "S²": 0.0, "highest_filled_level_eV": -5.59, "dipole_D": 1.13, "starts_tried": 7}]}, "convergence_with_the_basis": [{"distance_Å": 0.3, "r²SCAN_eV": {"double_zeta": 2547.0, "triple_zeta": 2537.0, "quadruple_zeta": 2535.4}, "triple_over_quadruple_in_%": 0.1}, {"distance_Å": 0.6, "r²SCAN_eV": {"double_zeta": 365.7, "triple_zeta": 361.1, "quadruple_zeta": 360.4}, "triple_over_quadruple_in_%": 0.2}, {"distance_Å": 1.1, "r²SCAN_eV": {"double_zeta": 24.91, "triple_zeta": 23.87, "quadruple_zeta": 23.75}, "triple_over_quadruple_in_%": 0.5}, {"distance_Å": 1.4, "r²SCAN_eV": {"double_zeta": 2.084, "triple_zeta": 1.631, "quadruple_zeta": 1.586}, "triple_over_quadruple_in_%": 2.8}], "against_VASP": {"about": "How close VASP's PAW files can come. These are other runs than those above: r²SCAN without spin and with Fermi smearing of 0.3 eV, for the pair and its atoms, so that both codes treat spin and occupations alike. The values are free energies. VASP had its PBE-made files, a cubic box of 11 Å and the stated cutoff. Its error is against PySCF with all electrons, and includes those of its frozen cores, its overlapping spheres, its cutoff and its box, and that of PySCF's basis. The box's reached 3.5% in tests with Cs, at 3 eV. VASP's error is given as a percentage only where the all-electron repulsion is over 3 eV. A null is a run that didn't converge or finish, as VASP's may not where its spheres overlap far.", "values": [{"distance_Å": 0.8, "all_electrons_eV": 122.9, "VASP_eV": {"B and Au at 400 eV": 96.74, "B_h_GW and Au_sv_GW at 900 eV": 92.64}, "error_in_%": {"B and Au at 400 eV": -21.3, "B_h_GW and Au_sv_GW at 900 eV": -24.6}}, {"distance_Å": 0.9, "all_electrons_eV": 71.76, "VASP_eV": {"B and Au at 400 eV": 63.46, "B_h_GW and Au_sv_GW at 900 eV": 60.92}, "error_in_%": {"B and Au at 400 eV": -11.6, "B_h_GW and Au_sv_GW at 900 eV": -15.1}}, {"distance_Å": 1.0, "all_electrons_eV": 41.86, "VASP_eV": {"B and Au at 400 eV": 40.47, "B_h_GW and Au_sv_GW at 900 eV": 38.84}, "error_in_%": {"B and Au at 400 eV": -3.3, "B_h_GW and Au_sv_GW at 900 eV": -7.2}}, {"distance_Å": 1.1, "all_electrons_eV": 23.92, "VASP_eV": {"B and Au at 400 eV": 24.6, "B_h_GW and Au_sv_GW at 900 eV": 23.31}, "error_in_%": {"B and Au at 400 eV": 2.8, "B_h_GW and Au_sv_GW at 900 eV": -2.5}}, {"distance_Å": 1.2, "all_electrons_eV": 12.89, "VASP_eV": {"B and Au at 400 eV": 13.83, "B_h_GW and Au_sv_GW at 900 eV": 12.84}, "error_in_%": {"B and Au at 400 eV": 7.3, "B_h_GW and Au_sv_GW at 900 eV": -0.4}}, {"distance_Å": 1.3, "all_electrons_eV": 5.993, "VASP_eV": {"B and Au at 400 eV": 6.679, "B_h_GW and Au_sv_GW at 900 eV": 6.02}, "error_in_%": {"B and Au at 400 eV": 11.4, "B_h_GW and Au_sv_GW at 900 eV": 0.5}}, {"distance_Å": 1.4, "all_electrons_eV": 1.681, "VASP_eV": {"B and Au at 400 eV": 2.079, "B_h_GW and Au_sv_GW at 900 eV": 1.702}}, {"distance_Å": 1.5, "all_electrons_eV": -0.975, "VASP_eV": {"B and Au at 400 eV": -0.763, "B_h_GW and Au_sv_GW at 900 eV": -0.958}}, {"distance_Å": 1.6, "all_electrons_eV": -2.55, "VASP_eV": {"B and Au at 400 eV": -2.435, "B_h_GW and Au_sv_GW at 900 eV": -2.529}}, {"distance_Å": 1.8, "all_electrons_eV": -3.825, "VASP_eV": {"B and Au at 400 eV": -3.786, "B_h_GW and Au_sv_GW at 900 eV": -3.793}}, {"distance_Å": 2.0, "all_electrons_eV": -3.864, "VASP_eV": {"B and Au at 400 eV": -3.85, "B_h_GW and Au_sv_GW at 900 eV": -3.831}}]}, "run_times": ["a free atom's levels in PySCF, in r²SCAN and then Hartree–Fock, to choose its frozen core, 2 runs (1 atoms): 2 to 28 s each on 16 vCPUs (AMD EPYC).", "all-electron runs of a free atom in PySCF: a search of its configurations in r²SCAN, and then LDA, PBE0, ωB97M-V, Hartree–Fock, MP2 and CCSD(T), 2 runs (1 atoms): 5 to 83 s each on 16 vCPUs (AMD EPYC).", "all-electron runs of the pair at each distance in PySCF: a search of its configurations in r²SCAN, and then LDA, PBE0, ωB97M-V, Hartree–Fock, MP2 and CCSD(T) (2 atoms): 2,526 s on 32 vCPUs (Intel Xeon).", "a search of the pair's configurations, in all-electron Hartree–Fock in PySCF (2 atoms): 578 s on 16 vCPUs (AMD EPYC).", "all-electron runs of a free atom in PySCF, from each high-spin filling of its s and d orbitals: r²SCAN, LDA, PBE0, ωB97M-V, Hartree–Fock, MP2 and CCSD(T) (1 atoms): 163 s on 16 vCPUs (AMD EPYC).", "all-electron r²SCAN single points without spin in PySCF, of the pair and its atoms (2 atoms): 128 s on 16 vCPUs (Intel Xeon)."]}